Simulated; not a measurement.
{"compound": "Cr(C8H10O2)(CO)3", "formula": "C11H10CrO5", "g_per_mol": 274.2, "ligands_with_charges_guessed_from_their_bond_lengths": {"C8H10O2": "COc1cccc(OC)c1, bound by 6 C", "CO": "[C-]#[O+], bound by 1 C"}, "crystal": "The start is a measured structure (at 273 K, Zeller et al., 2004, doi:10.1107/S1600536804005914; COD 2203491). As it's used here, it's in Pnma and is made of molecules, with 8 C11H10CrO5 in a primitive cell.", "method": "Plane-wave PAW DFT in VASP 6.6.1, at 520 eV, without spin–orbit coupling. rev-vdW-DF2 relaxed the crystal, with its cell and in its starting symmetry unless a mode at Γ proved clearly unstable, and the free molecule. r²SCAN-D4, r²SCAN+rVV10 and, in all but the dearest crystals, PBE0-D4 are single points on those structures. The compound is taken to stay this crystal and to evaporate whole: melting, other crystal forms, the loss of a ligand and decomposition weren't calculated, so a value doesn't show that it can be sublimed. Each molecule is in a cube that keeps it over 9 Å from its images, with a dipole correction. The crystal's k-mesh is 2×2×2 for its energies, in a primitive cell of 11.8×13.3×13.8 Å, and repeats over at least 10.5 Å for its relaxation. PBE0's exact exchange is cut off at 7 Å in both phases. No larger or smaller molecule was tried in the vapour. Every method shares rev-vdW-DF2's harmonic vibrations. The crystal has no thermal expansion or disorder, which overstates the entropy of sublimation and the pressure. The gas is ideal, with one conformer and any mirror image. Above its melting point the real pressure is the liquid's, which is lower. The vibrations come from finite differences, of 0.007 Å in the gas and 0.007 Å in the crystal, in a cell of 216 atoms at one k-point, with Phonopy and no dipole–dipole correction. Imaginary modes count as real, and none as under 8 cm⁻¹. By our own approximation, each group that can turn has a weak further spring, so that its entropy tends to a free rotor's and doesn't grow without limit.", "known_errors": ["In a check against measurements, rev-vdW-DF2 met our marks for enthalpies and temperatures, but missed our mark for changes between like compounds. They're mostly halides, carbonyls, cyclopentadienyls and β-diketonates, with no amide or alkoxide. Some vibrations, single points and gases' shapes were redone after its first scores.", "On 69 measured crystals the enthalpy's mean error was 13% in rev-vdW-DF2, 13% in r²SCAN-D4, 19% in r²SCAN+rVV10 and 11% in PBE0-D4, with biases of +8%, +3%, +17% and +3%. Part of that is the measurements', as two of one compound differ by 13% on average, in the 39 that have several. In rev-vdW-DF2 the change between 92 like pairs was off by 14 kJ/mol (81% of its mean size), with the right sign in 40 of the 53 changes of 10 kJ/mol or more.", "On 29, the kelvins at which a measured pressure is reached were off by 8%, 12%, 8% and 12%, in that order of methods, and the pressures by a mean 1.0, 1.6, 1.0 and 1.7 powers of ten. For the 16 metal-organics, hypothetical packings included, log10 of the calculated pressure over the measured one averaged +1.2, +1.9, +0.1 and +2.4, and 9 M(acac)3's entropies of sublimation were 12 to 20% too high, which r²SCAN+rVV10's high enthalpies offset.", "Hypothetical packings were off by 24% in 25 enthalpies and 15% in 6 temperatures, in rev-vdW-DF2. The worst temperature, ZrBr4's, was off by -44%.", "A second DFT program, our DFT code, repeated 44 early crystals' static energies on the same structures. It differed by a mean 1.5% in r²SCAN+rVV10, but was always lower in rev-vdW-DF2: by 4 to 7% for compounds with carbon, and by up to 18% for halides.", "In small crystals, 680 eV (six tested) or finer grids (five) moved the static energies by 0.6% at most. Another 3 Å on the least vacuum and the mesh's least repeat (eleven) moved them by up to 0.3%, or 2% in SbI3. A larger cell for the vibrations moved six crystals' entropies by up to 1.6%, and their lowest optical modes by up to 7%, but in 39 whose first cell had forces of over 0.04 eV/Å it moved the entropy by up to 6%, and in 17 of those a low mode by 10 to 58%. ", "For a random 30 early molecules of over 35 atoms, a longer search of the gas's shapes, from another seed, gained at most 0.6 kJ/mol (0.3% of the static energy). "], "spin": {"net_unpaired_electrons": "0", "about": "No other spin of the crystal's own molecule was calculated."}, "sublimation": [{"change": "Cr(C8H10O2)(CO)3, crystal → Cr(C8H10O2)(CO)3, gas", "static_energy_kJ_per_mol": {"rev-vdW-DF2": 124.1, "r²SCAN-D4": 120.1, "r²SCAN+rVV10": 134.0, "PBE0-D4": 113.4, "range": "20.6 kJ/mol, 17% of their mean size"}, "enthalpy_at_298_K_kJ_per_mol": {"rev-vdW-DF2": 118.3, "r²SCAN-D4": 114.3, "r²SCAN+rVV10": 128.1, "PBE0-D4": 107.6, "range": "20.5 kJ/mol, 18% of their mean size"}, "entropy_at_298_K_and_1_bar_J_per_mol_K": 227, "zero_point_change_kJ_per_mol": -4.4}], "vapour_pressure_over_the_crystal": {"°C": [25, 100, 150, 200], "log10_Pa": {"r²SCAN-D4": [-3.1, 0.9, 2.7, 4.2], "r²SCAN+rVV10": [-5.6, -1.1, 1.0, 2.7], "PBE0-D4": [-2.0, 1.8, 3.6, 4.9]}, "K_at_which_it_is_133_Pa_(1_Torr)": {"rev-vdW-DF2": 420, "r²SCAN-D4": 405, "r²SCAN+rVV10": 455, "PBE0-D4": 381, "range": "74 K, 18% of their mean size"}}, "parts_of_the_first_static_energy_kJ_per_mol": {"parting_the_rigid_molecules_in_rev-vdW-DF2": 129.3, "their_relaxing_in_the_gas_in_rev-vdW-DF2": -5.2, "the_D4_term_of_r²SCAN-D4": 59.7, "the_D4_term_of_PBE0-D4": 101.0}, "in_rev-vdW-DF2": {"mean_bonds_Å": {"measured": {"Cr–C": 2.056}, "relaxed_crystal": {"Cr–C": 2.108}, "gas": {"Cr–C": 2.096}}, "crystal": {"density_g_per_cm3": 1.677, "short_contacts_between_molecules_Å": {"O···H": 2.3, "C···H": 2.59, "C···C": 3.27, "Cr···C": 4.15}, "lowest_optical_modes_at_Γ_cm-1": "19 25 31 33 34 36 41 42 43 44 47 47", "space_group": "Pnma", "hall_symbol": "-P 2ac 2n", "cell_Å_and_degrees": [11.802, 13.812, 13.327, 90.0, 90.0, 90.0], "fractional_sites": "Cr 0.1767 0.2500 0.7116; Cr 0.0652 0.7500 0.7199; O 0.0289 0.2500 0.8939; O 0.3141 0.0948 0.8111; O 0.2617 0.0810 0.5503; O 0.2110 0.7500 0.5361; O 0.9330 0.9098 0.6231; O 0.9843 0.9185 0.8861; C 0.0856 0.2500 0.8210; C 0.2607 0.1566 0.7724; C 0.2107 0.9879 0.5693; C 0.0278 0.2500 0.6129; C 0.0833 0.1603 0.5979; C 0.2575 0.2500 0.5588; C 0.1988 0.1610 0.5682; C 0.1547 0.7500 0.6093; C 0.9834 0.8456 0.6604; C 0.0325 0.0123 0.8647; C 0.2153 0.7500 0.8148; C 0.1606 0.8398 0.8318; C 0.9881 0.7500 0.8759; C 0.0464 0.8390 0.8653; H 0.2776 0.9348 0.5546; H 0.1838 0.9826 0.6483; H 0.1385 0.9757 0.5186; H 0.9393 0.2500 0.6363; H 0.0368 0.0931 0.6094; H 0.3479 0.2500 0.5425; H 0.9677 0.0647 0.8876; H 0.1106 0.0237 0.9082; H 0.0494 0.0196 0.7838; H 0.3030 0.7500 0.7888; H 0.2068 0.9072 0.8203; H 0.9000 0.7500 0.9004"}, "gas": {"Cr(C8H10O2)(CO)3": {"search": "The learned potential OrbMol-v2 relaxed 40 shaken starts, with any groups turned, and no other isomer tried. DFT relaxed the shape that it has in the crystal's start, and the potential's lowest. The second ended lower, by 1.6 kJ/mol. One ring was then turned halfway to its next atom and it was relaxed again, which lowered it by 0.5 kJ/mol.", "ligand_atoms_at_bonding_distance": "Cr has 9 C", "dipole_D": 6.23, "symmetry_within_0.3_Å": {"symmetry_number": 1, "is_chiral": true}, "lowest_modes_cm-1": "29 70 76 82 82 93 113 118 161 187 208 228", "structure_Å": "Cr -0.474 -0.250 0.122; O -3.027 -1.819 -0.004; O 0.964 -2.773 0.881; O -1.026 0.321 3.015; O 2.269 -0.708 -1.645; O 0.373 2.831 0.963; C -2.029 -1.206 0.049; C 0.395 -1.788 0.597; C -0.814 0.087 1.886; C 2.102 -1.838 -2.516; C 1.505 2.804 1.847; C -1.125 0.804 -1.670; C -0.061 -0.054 -2.057; C -0.959 1.773 -0.660; C 1.344 0.986 -0.316; C 1.176 0.050 -1.377; C 0.292 1.874 0.007; H 3.069 -2.351 -2.515; H 1.322 -2.512 -2.130; H 1.856 -1.514 -3.540; H 1.319 3.594 2.582; H 2.438 3.018 1.301; H 1.574 1.829 2.356; H -2.093 0.703 -2.161; H -0.221 -0.802 -2.830; H -1.777 2.421 -0.347; H 2.297 0.996 0.207"}}}, "doubts": ["Some of these results are doubtful; see the notes after them."], "notes_on_the_results": {"doubts": ["The relaxed volume is unusually far from the measured one."]}, "run_times": ["r²SCAN single point on a molecule, to choose its spin, in VASP (27 atoms): 98 s on 16 vCPUs (AMD EPYC).", "rev-vdW-DF2 relaxation of a crystal and its cell in VASP (216 atoms): 3,772 s on 32 vCPUs (AMD EPYC).", "rev-vdW-DF2 force constants of a crystal by finite differences in VASP, 6 runs (216 atoms): 2,774 to 6,955 s each on 32 vCPUs (AMD EPYC, Intel Xeon).", "phonons and free energies from the force constants, in Phonopy (216 atoms): 10 s on 4 vCPUs (AMD EPYC).", "single points on a crystal, up to r²SCAN+rVV10, in VASP (216 atoms): 1,468 s on 32 vCPUs (AMD EPYC).", "single points on a crystal, up to PBE0, in VASP (216 atoms): 17,770 s on 32 vCPUs (AMD EPYC).", "rev-vdW-DF2 single point on a molecule in its crystal's shape, in VASP, 2 runs (27 atoms): 153 to 167 s each on 16 vCPUs (AMD EPYC).", "a search of a molecule's shapes, with the learned potential OrbMol-v2 (27 atoms): 141 s on 8 vCPUs (AMD EPYC).", "rev-vdW-DF2 relaxation of a molecule in VASP, 3 runs (27 atoms): 1,290 to 1,883 s each on 16 vCPUs (AMD EPYC).", "rev-vdW-DF2 force constants of a molecule by finite differences in VASP, 3 runs (27 atoms): 2,118 to 2,788 s each on 16 vCPUs (AMD EPYC).", "single points on a molecule, up to r²SCAN+rVV10, in VASP (27 atoms): 404 s on 16 vCPUs (AMD EPYC).", "single points on a molecule, up to PBE0, in VASP (27 atoms): 212 s on 16 vCPUs (AMD EPYC)."]}